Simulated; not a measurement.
{"formula": "HgCd3Te4", "space_group": "P-4m2", "property": "point defect", "of": {"defect": "Hg on Cd's site", "site": ["Cd", "2f", 0.5, 0.5, 0.2501]}, "method": {"name": "HSE06 supercell at one k-point, with the atoms held where r²SCAN+rVV10 left them after a search in PBEsol, and corrected for its size", "program": "VASP 6.6.1, with our DFT code for the band gap and the permittivities, and pydefect 0.10.1 for the correction", "known_error": "This sort of defect wasn't checked systematically, but donors' levels deeper than 0.1 eV were 0.3 eV from measured ones on average, and anion vacancies' 0.5 eV."}, "notes": ["Charges from +2 to −2 were calculated, in a supercell of 48 atoms whose images lie 10.3 Å apart. There, at one mean-value k-point, away from Γ, VASP relaxed 16 defect structures with PBEsol, and then, with r²SCAN+rVV10, the best at each charge that the defect held. A relaxation stops, often at its first step in the second functional, once it is predicted to gain under 4 meV more in the first or 8 meV in the second, and that gain is counted. One that runs out of steps may have up to 50 meV left. The size correction (after Kumagai and Oba) uses a static permittivity of 12.3 to 13.4 by axis. Of two sites it is on the one that is lowest at a charge of 0, by 0.01 eV in PBEsol. Its other charges were started only there, and on another site its levels may differ.", "An electron that might trap itself beside it wasn't sought. Only the nearest neighbours are listed, so longer bonds may be left out.", "The remaining notes are on the crystal's structure and ground state.", "The ground state's two gaps alone don't show whether spin–orbit coupling has inverted the bands.", "Without spin–orbit coupling, a narrow gap in r²SCAN+rVV10 of a compound of Sb, Te, Hg or Tl can be too wide as well as too narrow.", "With spin–orbit coupling a gap in r²SCAN+rVV10 is usually too narrow, unless the bands are inverted, so it needn't be nearer the real one than the gap without."], "structure": {"cell": {"a": 4.611, "c": 13.03}, "sites": [["Hg", "1a", 0, 0, 0], ["Cd", "1d", 0, 0, 0.5], ["Cd", "2f", 0.5, 0.5, 0.2501], ["Te", "2g", 0, 0.5, 0.1256], ["Te", "2g", 0, 0.5, 0.625]], "relaxed_in": "r²SCAN+rVV10", "starting_structure": "a calculated one from the Alexandria database"}, "values": {"host_band_gap_eV": 1.11, "stable_charges": [0], "transition_levels": []}, "ground_state": {"method": "r²SCAN+rVV10", "program": "our DFT code", "energy_above_hull_meV_per_atom": 3, "magnetic_order": "none"}, "notes_on_the_results": {"notes": ["VASP then ran HSE06 on one of the defect's structures and on the perfect cell, with the atoms held. Those are the states that were stable in r²SCAN or might become so, and the hybrid hasn't tested any other charge. The valence-band top is the perfect cell's highest level, moved by r²SCAN's step from its k-point to the true top, and the gap of 1.1 eV is HSE06's by our DFT code. These values leave out spin–orbit coupling, which narrows the ground state's gap by 0.25 eV.", "The defect is neutral at every Fermi level, with no level found in the gap. No positive state was found to be stable in the gap. No negative state was found to be stable in the gap.", "Counting from the valence-band top, the study from r²SCAN+rVV10's energies, in the same gap, has no level in the gap.", "At a charge of 0, it has 4 Te at 2.82 to 2.84 Å, where Cd had 4 Te at 2.82 Å."]}, "run_times": {"this_property": ["Our DFT code, r²SCAN single point, 2 runs (8 atoms): 8 s (32 k-points) and 12 s (128 k-points) on 4 vCPUs (AMD EPYC).", "Our DFT code, r²SCAN single point with band energies, 3 runs (8 atoms): from 11 s (100 k-points, bands at 3 k-points) to 29 s (100 k-points, bands at 63 k-points) on 4 vCPUs (AMD EPYC), summing to 52 s.", "Our DFT code, HSE06 single point (8 atoms, 50 k-points): 45 s on 16 vCPUs (AMD EPYC).", "Our DFT code, r²SCAN DFPT Γ-point phonons, permittivity and Born charges with their ground state (8 atoms, 128 k-points, further k-points of its own for the field's response): 83 s on 16 vCPUs (AMD EPYC).", "pydefect, finite-size charge corrections, 14 runs: 2 to 3 s each on 4 vCPUs, summing to 30 s.", "Its runs, timed or not, include those on the perfect crystal, and the semilocal search for the defect's structures."]}}